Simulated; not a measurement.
{"formula": "LaMn6GaGe5", "space_group": "Amm2", "property": "magnetic ground state among collinear orders", "method": {"name": "r²SCAN", "program": "dft", "known_error": "On metals of V to Ni other than oxides and halides in our tests, it told rightly whether a magnet has a net moment or is an antiferromagnet in 82 of 96, made strong magnets' net moments 14% too large on average, and gave moments to 13 of 22 that have no magnetic order. Its competing phases and elements may have used any of our builds. Put on one zero, their energies agreed within 0.13 meV per atom in nine of ten, but about one magnetic run in fifty ended in another state."}, "notes": ["The moments are spins alone, and a site's is that within a sphere whose radius is about 0.4 of its atom's shortest bond.", "A label such as Mn2 counts that element's sites, in the structure's order.", "Plain r²SCAN's moments in the antiferromagnetic metals that we tested were about right where the measured ones are large, but 1 to 2 μB too high where those are about 2 μB or less. Plain r²SCAN also gives moments, small or large, to many metals that have no magnetic order.", "r²SCAN's large moments on Mn made several metals' volumes over 5% too large in our tests."], "caution": "Some of these results are doubtful; see the notes after them.", "structure": {"cell": {"a": 8.263, "b": 5.488, "c": 9.503}, "sites": [["La", "2a", 0, 0, 0], ["Mn", "4c", 0.2593, 0, 0.4984], ["Mn", "8f", 0.2487, 0.2494, 0.2503], ["Ga", "2b", 0.5, 0, 0.6765], ["Ge", "2a", 0, 0, 0.3348], ["Ge", "2a", 0, 0, 0.6621], ["Ge", "2b", 0.5, 0, 0.3227], ["Ge", "4c", 0.3519, 0, 0.0029]], "relaxed_in": "r²SCAN", "starting_structure": "a calculated one, made by putting other elements into a structure from the Materials Project or the Crystallography Open Database and relaxing it with the learned potential PET-OMat"}, "values": {"magnetic_order": "antiferromagnetic", "kind_of_order_is_decided_in_this_method": true, "net_moment_μB_per_formula_unit": 0.0, "site_moments_μB": {"Mn2": [3.39, -3.39], "Mn1": [3.57, -3.57], "Ga": [0.13, -0.13], "Ge2": [0.16, -0.16], "Ge1": [0.08, -0.08], "Ge3": [0.07, -0.07]}, "list_of_orders": [{"order": "the ground state's order (spins opposed in 1/3 of the Mn–Mn pairs at 2.78 Å, none at 4.07 Å and none at 4.16 Å)", "energy_meV_per_magnetic_atom": -45}, {"order": "spins opposed in 1/3 of the Mn–Mn pairs at 2.78 Å, none at 4.07 Å and all at 4.16 Å", "energy_meV_per_magnetic_atom": -24}, {"order": "spins opposed in 2/3 of the Mn–Mn pairs at 2.78 Å, none at 4.07 Å and none at 4.16 Å", "energy_meV_per_magnetic_atom": -2.9}, {"order": "spins opposed in 1/3 of the Mn–Mn pairs at 2.78 Å, 1/3 at 4.07 Å and 1/3 at 4.16 Å", "energy_meV_per_magnetic_atom": -1.8}, {"order": "parallel spins", "energy_meV_per_magnetic_atom": 0}]}, "ground_state": {"method": "r²SCAN", "program": "dft", "energy_above_hull_meV_per_atom": 100}, "notes_on_the_results": {"notes": ["By their coarse meshes of k-points, the list's energies can be several meV off.", "The crystal's relaxation began in space group P-6m2 with 13 atoms in the primitive cell, and didn't keep that symmetry.", "Spins are opposed in all of the Mn1–Mn2 pairs at 2.73 Å and in none of the Mn2–Mn2 pairs at 2.74 Å. The spins form (001) layers 2.4 Å apart, two up and two down. In the usual hexagonal axes of the undistorted crystal, they are (100) layers.", "This is the lowest state found from 13 collinear starts. The list's distances and energies, per Mn, are from rougher runs with fewer k-points, on the structure relaxed from parallel spins. With the two compared states relaxed and with the full k-points, this state lies 54 meV per Mn below parallel spins. The list leaves out further states, from +9.0 up.", "By our own fit to the orders' energies, the couplings compete. So a non-collinear order, which this search leaves out, is likely to be lower."]}}